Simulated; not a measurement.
{"formula": "La2Pd4As3P", "space_group": "P-4m2", "property": "relaxed structure and formation energy", "method": {"name": "r²SCAN", "program": "dft", "known_error": "On compounds other than oxides and halides in our tests, it missed measured formation enthalpies by 0.06 eV per atom and volumes by 1.6% on average. Its competing phases and elements may have used any of our builds. Put on one zero, their energies agreed within 0.13 meV per atom in nine of ten, but about one magnetic run in fifty ended in another state."}, "notes": ["A learned potential took the relaxation's first steps, and DFT finished it. No distortion of lower symmetry was looked for, except any that an order of spins or orbitals brings, so the crystal may be unstable against one.", "The hull is built from a list of measured and predicted phases of these elements, in the same method. Most of those were relaxed by a learned potential and then loosely by DFT, which in a few left the potential's cell as it was.", "In our tests the cohesive energies of 22 transition metals missed by 0.4 eV per atom on average, and a compound carries its elements' errors in proportion.", "The states at the Fermi level are averaged over about 0.1 eV.", "A label such as Pd1 counts that element's sites, in the structure's order.", "Our list of phases has no other structure of this formula, so none was compared."], "values": {"formation_energy_eV_per_atom": -1.026, "energy_above_hull_meV_per_atom": 14, "cohesive_energy_eV_per_atom": 4.65, "band_gap_eV": 0.0, "states_at_fermi_level_per_eV_per_atom": 0.3, "unenhanced_sommerfeld_coefficient_mJ_per_K2_per_mol_of_atoms": 0.7, "density_g_per_cm3": 8.25, "volume_Å3_per_atom": 19.31, "magnetic_order": "none", "dimensions_of_bonding": 3, "is_polar": false, "nearest_neighbours_Å": {"Pd–As": 2.47, "Pd–P": 2.47, "La–As": 3.27}, "neighbours": {"La": "6 As (2 at 3.27 and 4 at 3.36 Å), 2 P at 3.27 Å and 9 Pd (4 at 3.34, 4 at 3.41 and 1 at 3.47 Å) [1 more As at 3.79 Å]", "Pd1 and Pd2": "4 As at 2.58 Å, 4 Pd at 3.14 Å and 4 La at 3.34 Å [PdAs₄ tetrahedron, angles 105 to 119°]", "Pd3": "3 As (2 at 2.47 and 1 at 2.50 Å), 2 P at 2.47 Å and 5 La (4 at 3.41 and 1 at 3.47 Å) [distorted PdAs₃P₂ square pyramid]", "As1": "4 Pd at 2.47 Å and 4 La at 3.27 Å", "As2": "5 Pd (1 at 2.50 and 4 at 2.58 Å) and 4 La at 3.36 Å", "P": "4 Pd at 2.47 Å and 4 La at 3.27 Å"}, "lowest_mixture_of_other_formulas": [{"formula": "LaPd2As2", "space_group": "P4/nmm", "share_of_atoms": 0.611, "formation_energy_eV_per_atom": -1.013, "structure_is_by_analogy": true}, {"formula": "La2Pd4P3", "space_group": "I-4m2", "share_of_atoms": 0.3, "formation_energy_eV_per_atom": -1.188, "structure_is_by_analogy": true}, {"formula": "PdAs2", "space_group": "Pa-3", "share_of_atoms": 0.067, "formation_energy_eV_per_atom": -0.345, "structure_is_from": "the Materials Project"}, {"formula": "LaAs", "space_group": "Fm-3m", "share_of_atoms": 0.022, "formation_energy_eV_per_atom": -1.838, "structure_is_from": "the Materials Project"}], "energy_above_that_mixture_meV_per_atom": 14}, "structure": {"cell": {"a": 4.447, "c": 9.764}, "sites": [["La", "2g", 0, 0.5, 0.2548], ["Pd", "1a", 0, 0, 0], ["Pd", "1b", 0.5, 0.5, 0], ["Pd", "2g", 0, 0.5, 0.6101], ["As", "1c", 0.5, 0.5, 0.5], ["As", "2g", 0, 0.5, 0.8663], ["P", "1d", 0, 0, 0.5]], "relaxed_in": "r²SCAN", "before_relaxation": {"source": "a calculated one from the Alexandria database", "space_group": "P-4m2", "cell": {"a": 4.454, "c": 9.853}, "sites": [["La", "2g", 0, 0.5, 0.2547], ["Pd", "1a", 0, 0, 0], ["Pd", "1b", 0.5, 0.5, 0], ["Pd", "2g", 0, 0.5, 0.6115], ["As", "1c", 0.5, 0.5, 0.5], ["As", "2g", 0, 0.5, 0.8661], ["P", "1d", 0, 0, 0.5]]}}, "notes_on_the_results": {"notes": ["Through its 6 As and 2 P, La shares faces with 4 La and 5 Pd, edges with 4 La and 4 Pd, and corners with 4 La and 12 Pd. Through their 4 As, Pd1 and Pd2 each share edges with 4 La and 4 Pd, and corners with 8 La and 8 Pd (Pd–As–Pd 119 to 120°). Through its 3 As and 2 P, Pd3 shares faces with 5 La, edges with 4 Pd, and corners with 4 La and 8 Pd (Pd–As/P–Pd 120 to 128°).", "The formation energy is relative to double hcp La, fcc Pd (ferromagnetic in r²SCAN, unlike the real metal; the moments lower that metal by about 10 meV per Pd atom), black As (not its usual form) and black P (measured enthalpies usually start from red P or else from white P, which lies higher).", "No lower state came from starting with parallel or opposed spins.", "Its electrons could fill whole bands, but these overlap the next by at least 1.74 eV."]}, "run_times": {"relaxation_and_ground_state": ["The learned potential PET-MAD, first guess at the structure, which DFT may not use (10 atoms): 21 s on 4 vCPUs (AMD EPYC).", "r²SCAN single point, 9 runs (10 atoms): from 12 s (196 k-points, light settings) to 28 s (486 k-points) on 4 vCPUs (AMD EPYC), summing to 3.1 min.", "r²SCAN single point, 3 runs (20 atoms, spin-polarised, light settings): from 19 s (98 k-points) to 39 s (128 k-points) on 16 vCPUs (AMD EPYC), summing to 77 s.", "r²SCAN relaxation (10 atoms, 196 k-points, 5 steps): 31 s on 4 vCPUs (AMD EPYC).", "r²SCAN relaxation (10 atoms, 486 k-points, 5 steps): 18 s on 16 vCPUs (AMD EPYC).", "r²SCAN single point with band energies (10 atoms, 256 k-points, bands at 126 k-points): 15 s on 16 vCPUs (AMD EPYC).", "Together these used 45 vCPU-minutes."]}}